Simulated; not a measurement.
{"formula": "RbK2AlSb2", "space_group": "Ibam", "property": "effective masses", "method": {"name": "r²SCAN+rVV10 without spin–orbit coupling or phonons, as the bare bands' conductivity masses, averaged over each edge's carriers at 300 K", "program": "The DFT code and BoltzTraP2 26.3.1", "known_error": "In our tests against HSE06 with spin–orbit coupling, r²SCAN's mean masses were 8% off for the electrons of 12 semiconductors and 13% off for the holes of nine, which were mostly too light."}, "notes": ["A carrier's mass is the harmonic mean over directions.", "The distance to the next band is the least at one k-point, among the states within 0.1 eV of the edge.", "Values are capped at 50 mₑ. A heavier mass is only rough, and the interpolation's noise can make it far too light.", "Coordinates of k are in the reciprocal axes of the conventional cell.", "The remaining notes are on the crystal's structure and ground state.", "Without spin–orbit coupling, a narrow gap in r²SCAN+rVV10 of a compound of Sb, Te, Hg or Tl can be too wide as well as too narrow."], "values": {"electron_mass_mₑ": 0.21, "electron_masses_by_direction_mₑ": {"along a": 0.17, "along c": 0.22, "along b": 0.27}, "electron_density_of_states_mass_mₑ": 0.21, "effective_density_of_conduction_states_at_300_K_per_cm3": 2.3e+18, "conduction_bottom_at": "Γ", "distance_to_the_next_conduction_band_eV": 0.7, "hole_mass_mₑ": 1.0, "hole_masses_by_direction_mₑ": {"along c": 0.58, "along a": 0.88, "along b": "over 50"}, "hole_density_of_states_mass_mₑ": 2.4, "effective_density_of_valence_states_at_300_K_per_cm3": 9.1e+19, "valence_top_at": "near k = (0, 0.53, 0)", "distance_to_the_next_valence_band_eV": 0.14}, "structure": {"cell": {"a": 8.91, "b": 14.477, "c": 7.158}, "sites": [["Rb", "4a", 0, 0, 0.25], ["K", "8j", 0.1825, 0.3215, 0], ["Al", "4b", 0.5, 0, 0.25], ["Sb", "8j", 0.1775, 0.5938, 0]], "relaxed_in": "r²SCAN+rVV10", "starting_structure": "a calculated one from the Open Quantum Materials Database"}, "ground_state": {"method": "r²SCAN+rVV10", "program": "dft", "energy_above_hull_meV_per_atom": 19, "magnetic_order": "none"}, "notes_on_the_results": {"notes": ["The valence band comes within 0.02 eV of its top at Γ too.", "Holes, whose edge lies at a point near k = (0, 0.53, 0): 0.58 mₑ along c, 0.88 along a and 110 along b, with a harmonic mean of 1.05. Their band comes within 0.02 eV of that edge at Γ, where the gap counts as direct. Their density-of-states mass, with all bands and valleys, is 2.36 mₑ. At the edge's own wavevector, the next band lies 0.34 eV lower. Among the states within 0.1 eV of the edge, that vertical distance falls to about 0.14 eV."]}, "run_times": {"this_property": ["r²SCAN+rVV10 single point with band energies, 6 runs (12 atoms, 24 k-points): from 6 s (bands at 30 k-points) to 45 s (bands at 194 k-points) on 16 vCPUs (Intel Xeon), summing to 2.7 min.", "r²SCAN+rVV10 single point with band energies (12 atoms, 24 k-points, bands at 1 k-point): 13 s on 4 vCPUs (Intel Xeon).", "BoltzTraP2, band interpolation and Boltzmann transport (12 atoms, 5 bands, 550 irreducible k-points): 17 s on 4 vCPUs (Intel Xeon).", "Together these used 45 vCPU-minutes."]}}